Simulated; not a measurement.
{"formula": "Cr3CoP4", "space_group": "Pm", "property": "a calculation that gave no result", "of": {"calculation": "magnetocrystalline anisotropy", "settings": {"functional": "r2SCAN", "self-consistent": false}}, "method": {"name": "magnetocrystalline anisotropy, for the crystal as relaxed in r²SCAN", "program": "dft"}, "notes": ["The remaining notes are on the crystal's structure and ground state.", "r²SCAN puts the magnetic metals Cr, Fe and Co too low in energy beside many of their compounds, so one that has been made can seem unstable, most of all where that element is among its competing phases.", "r²SCAN can give a metal moments that are too large, or that the real one lacks, and can choose the wrong order."], "caution": "The crystal's structure or ground state is in some doubt; see the notes after the results.", "structure": {"cell": {"a": 5.224, "b": 3.419, "c": 5.882, "beta": 90.32}, "sites": [["Cr", "1a", 0, 0, 0], ["Cr", "1a", 0.4988, 0, 0.9168], ["Cr", "1b", 0.0169, 0.5, 0.4073], ["Co", "1b", 0.5148, 0.5, 0.4956], ["P", "1a", 0.3215, 0, 0.2916], ["P", "1a", 0.7976, 0, 0.6227], ["P", "1b", 0.2005, 0.5, 0.7791], ["P", "1b", 0.6999, 0.5, 0.1328]], "relaxed_in": "r²SCAN", "starting_structure": "a calculated one from the Open Quantum Materials Database"}, "ground_state": {"method": "r²SCAN", "program": "dft", "energy_above_hull_meV_per_atom": 54, "magnetic_order": "ferrimagnetic", "kind_of_order_is_decided_in_this_method": false}, "notes_on_the_results": {"notes": ["The anisotropy is not settled, since the spins' response to spin–orbit coupling comes out unstable. An unstable response may be the method's fault, or the calculated collinear order may be no minimum.", "The remaining notes are on the crystal's structure and ground state.", "The magnetic order is undecided, since the lowest states are too close to rank with confidence."]}, "run_times": {"this_calculation": ["r²SCAN single point with force-theorem magnetic anisotropy, stopped by an error, 3 runs (8 atoms, 360 k-points, spin-polarised): 50 to 86 s each on 16 vCPUs (AMD EPYC), summing to 3.4 min."]}}